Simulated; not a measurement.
{"fragment": "CH3C(CH)CHC(CH2)CH3", "formula": "C7H10", "face": "Ru(0001)", "about": "Part of a network of reactions for the thermal atomic layer deposition of Ru on itself. The slab was cut from the crystal at rev-vdW-DF2's lattice (a = 2.711, c = 4.276 Å), and is 6.4 Å thick, with its lowest 50% of atoms held. In rev-vdW-DF2's tests of this slab with Cl, CO and an adatom, a finer k-mesh than the energies' moved an energy of adsorption by up to 0.01 eV (0.5%), a wider cell (where the site was the same) by 0.01 eV (0.6%), and more held layers by 0.07 eV (3.3%), where the percentages are of those energies' mean size.", "method": "Plane-wave PAW DFT. rev-vdW-DF2 made the structures and vibrations, from starts that learned potentials proposed, and r²SCAN+rVV10, optB88-vdW and RPBE are single points on those structures. optB88-vdW is close kin to rev-vdW-DF2, so their agreement shows little, and RPBE has no dispersion, so it binds large fragments too weakly. A star marks what is adsorbed. Each fragment is alone in its cell on a clean face, where a film that grows is crowded and rough. Energies are electronic, with no zero-point energy unless they say so. The slab is Ru64, with its lowest 32 atoms held, in a cell of 1.02 nm² by 25 Å, with a dipole correction. Its k-mesh is 2×2 shifted for structures and 3×3 shifted for energies, which are extrapolated from a Gaussian smearing of 0.2 eV. Each energy had a search for lower electronic states. rev-vdW-DF2's also tested for a magnet, and the other methods have spin only where it found one. Free molecules and solids were relaxed in rev-vdW-DF2 too, in cells and meshes of their own, and each method has one cutoff for them and the slab. Atoms count as bonded within 1.22 times the sum of their covalent radii plus 0.1 Å, and hollows of different stacking aren't told apart. Wavenumbers are with the slab held still, so by the reduced mass the stretch of a bond to one of its atoms is too low, by up to about half where that atom is much the lighter.", "search": "The learned potential PET-MAD relaxed 64 starts, which were made by docking it at random sites. It then tried 32 changes to the lowest. Another learned potential relaxed 96 more starts. DFT relaxed 5 of the proposed structures.", "known_errors": ["Against 9 binding energies of H, O and small molecules on Ru, Rh and Ir, derived from measurements, the mean absolute error was 0.33 eV (29% of the mean size) in rev-vdW-DF2, 0.49 (43%) in r²SCAN+rVV10, 0.33 (29%) in optB88-vdW and 0.29 (25%) in RPBE. In rev-vdW-DF2, all of them were too strong. RPBE's error is mostly that of NH₃ and two alkanes, which it binds too weakly or not at all. In rev-vdW-DF2, 7 differences between them of over 0.2 eV (0.61 on average) were 25% off, and 100% had the right sign. So rev-vdW-DF2 missed our pass mark (0.2 eV and 25%, with differences under 50% off and 85% right in sign). Trends between faces are barely tested. No measured case had a halogen, a precursor or a large ligand, or was on Mo or a compound.", "A random 75 early fragments were searched again, about three times as hard and from another seed. In rev-vdW-DF2 that found a state over 0.1 eV lower (3% of a mean formation energy) in 6 of them, by at most 0.8 eV. The larger ones among them had had about 50 to 65 starts on PET-MAD, where later ones have 112."], "first_starts_that_became_something_else_on_PET-MAD": {"cyclo[C(CH3)CH(C(CH2)(CH3))CH]*": 2, "cyclo[C(CH3)CH2CHC(CH3)CH]*": 1}, "formation_energy_eV": {"reaction": "7 CH4(g) → CH3C(CH)CHC(CH2)CH3* + 9 H2(g)", "rev-vdW-DF2": 4.12, "r²SCAN+rVV10": 4.57, "optB88-vdW": 4.33, "RPBE": 7.02, "range": "2.90 eV, 58% of their mean size (0.45 eV without RPBE)", "signs": "agree"}, "in_rev-vdW-DF2": {"bonded": "C to 3 Ru; H to 1 Ru (×2); C to 1 Ru (×3); C to 2 Ru", "bonds_to_the_slab_Å": {"C1–Ru(s)": [2.05, 2.14, 2.16], "H2–Ru(s)": [1.93], "C3–Ru(s)": [2.19], "C8–Ru(s)": [2.38], "C10–Ru(s)": [2.19], "C11–Ru(s)": [2.19, 2.32], "H13–Ru(s)": [1.94]}, "own_bonds_Å": {"C1–H2": 1.17, "C1–C3": 1.44, "C3–C4": 1.51, "C3–C8": 1.46, "C8–C10": 1.43, "C10–C11": 1.49, "C11–H13": 1.16, "C10–C14": 1.51}, "bader_charge_e": -0.73, "bader_charges_e": {"C1": -0.42, "C3": -0.07, "C4": 0.03, "C8": -0.1, "C10": -0.07, "C11": -0.24, "C14": 0.02}, "work_function_eV": {"clean": 5.3, "with_it": 4.23}, "d_band_centre_of_the_bonded_atoms_when_clean_eV": -1.46, "largest_move_of_a_slab_atom_Å": 0.21, "wavenumbers_cm-1": "96 130 142 176 217 236 251 268 284 339 383 420 446 449 531 566 592 602 721 813 860 877 951 957 987 1001 1013 1075 1113 1146 1233 1282 1303 1347 1351 1404 1411 1418 1423 1427 1433 2251 2322 2871 2902 2908 2917 2972 2995 2997 3020", "poses_and_their_eV_above_it_on_the_structures_mesh": [["C to 3 Ru; H to 1 Ru (×2); C to 1 Ru (×3); C to 2 Ru", 0.0], ["C to 3 Ru (×2); C to 1 Ru (×3)", 0.05], ["C to 3 Ru (×2); C to 1 Ru (×3)", 0.09], ["C to 3 Ru; H to 1 Ru (×2); C to 1 Ru (×3); C to 2 Ru", 0.11], ["C to 3 Ru; C to 1 Ru (×4)", 0.18]], "structure_Å": "C1 0.00 0.00 1.44; H2 -0.97 -0.49 1.88; C3 1.18 -0.40 2.16; C4 1.17 -1.53 3.16; H5 0.39 -2.27 2.91; H6 0.98 -1.14 4.18; H7 2.13 -2.06 3.17; C8 2.31 0.53 2.23; H9 3.22 0.12 2.68; C10 2.22 1.96 2.19; C11 0.91 2.61 1.91; H12 0.13 2.52 2.69; H13 1.07 3.76 1.93; C14 3.24 2.74 2.99; H15 2.88 2.87 4.03; H16 3.40 3.75 2.57; H17 4.21 2.23 3.02; Ru(s) -1.41 -0.84 0.03; Ru(s) 1.36 -0.86 0.02; Ru(s) -0.02 1.62 0.19; Ru(s) 2.73 1.52 0.10; Ru(s) 1.31 3.88 0.01"}, "run_times": ["a search for a fragment's poses with the learned potential PET-MAD (81 atoms): 289 s on 16 vCPUs (AMD EPYC).", "relaxations with a learned potential, and not DFT (81 atoms): 36 s on one shared H100.", "rev-vdW-DF2 relaxation of a slab, 6 runs (64 to 81 atoms): 29 to 80 s each on 16 vCPUs (AMD EPYC).", "rev-vdW-DF2 single point on a slab, with a search for lower electronic states, 4 runs (64 to 81 atoms): 18 to 319 s each on 16 vCPUs (AMD EPYC).", "r²SCAN+rVV10 single point on a slab, with a search for lower electronic states, 2 runs (64 to 81 atoms): 115 to 132 s each on 16 vCPUs (AMD EPYC).", "optB88-vdW single point on a slab, with a search for lower electronic states, 2 runs (64 to 81 atoms): 35 to 50 s each on 16 vCPUs (AMD EPYC).", "RPBE single point on a slab, with a search for lower electronic states, 2 runs (64 to 81 atoms): 31 to 43 s each on 16 vCPUs (AMD EPYC).", "rev-vdW-DF2 force constants of an adsorbate by finite differences in the DFT code, 3 runs (81 atoms): 407 to 528 s each on 16 vCPUs (AMD EPYC)."]}